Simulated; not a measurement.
{"formula": "Au2CuIn", "space_group": "I-4m2", "property": "relaxed structure and formation energy", "method": {"name": "r²SCAN", "program": "dft", "known_error": "On alloys and other crystals with few anions or none in our tests, it missed measured formation enthalpies by 0.05 eV per atom and volumes by 1.5% on average. Its competing phases and elements may have used any of our builds. Put on one zero, their energies agreed within 0.13 meV per atom in nine of ten, but about one magnetic run in fifty ended in another state."}, "notes": ["A learned potential took the relaxation's first steps, and DFT finished it. No distortion of lower symmetry was looked for, except any that an order of spins or orbitals brings, so the crystal may be unstable against one.", "The values with spin–orbit coupling rest on a further run, with no atom moved. All the others leave it out.", "The hull is built from a list of measured and predicted phases of these elements, in the same method. Most of those were relaxed by a learned potential and then loosely by DFT, which in a few left the potential's cell as it was.", "In our tests the cohesive energies of 22 transition metals missed by 0.4 eV per atom on average, and a compound carries its elements' errors in proportion.", "The states at the Fermi level are averaged over about 0.1 eV.", "A label such as Au1 counts that element's sites, in the structure's order.", "The formation energy is relative to fcc Au, fcc Cu and tetragonal In."], "structure": {"cell": {"a": 4.018, "c": 8.387}, "sites": [["Au", "2a", 0, 0, 0], ["Au", "2c", 0, 0.5, 0.25], ["Cu", "2b", 0, 0, 0.5], ["In", "2d", 0, 0.5, 0.75]], "relaxed_in": "r²SCAN", "before_relaxation": {"source": "a calculated one from the Alexandria database", "space_group": "I-4m2", "cell": {"a": 4.059, "c": 8.534}, "sites": [["Au", "2a", 0, 0, 0], ["Au", "2c", 0, 0.5, 0.25], ["Cu", "2b", 0, 0, 0.5], ["In", "2d", 0, 0.5, 0.75]]}}, "values": {"formation_energy_eV_per_atom": -0.107, "energy_above_hull_meV_per_atom": 60, "cohesive_energy_eV_per_atom": 3.39, "band_gap_eV": 0.0, "states_at_fermi_level_per_eV_per_atom": 0.28, "unenhanced_sommerfeld_coefficient_mJ_per_K2_per_mol_of_atoms": 0.67, "density_g_per_cm3": 14.04, "volume_Å3_per_atom": 16.92, "magnetic_order": "none", "formation_energy_with_spin_orbit_eV_per_atom": -0.117, "band_gap_with_spin_orbit_eV": 0.0, "states_at_fermi_level_with_spin_orbit_per_eV_per_atom": 0.28, "dimensions_of_bonding": 3, "is_polar": false, "nearest_neighbours_Å": {"Au–Cu": 2.84, "Au–In": 2.84}, "neighbours": {"Au1": "4 Cu at 2.84 Å, 4 Au at 2.90 Å and 4 In at 2.90 Å [cuboctahedron]", "Au2": "4 In at 2.84 Å, 4 Au at 2.90 Å and 4 Cu at 2.90 Å [cuboctahedron]", "Cu": "8 Au (4 at 2.84 and 4 at 2.90 Å) and 4 In at 2.90 Å [cuboctahedron]", "In": "8 Au (4 at 2.84 and 4 at 2.90 Å) and 4 Cu at 2.90 Å [cuboctahedron]"}, "lowest_mixture_of_other_formulas": [{"formula": "CuAu", "space_group": "P4/mmm", "share_of_atoms": 0.5, "formation_energy_eV_per_atom": -0.055, "structure_is_from": "the Materials Project"}, {"formula": "AuIn", "space_group": "Cmcm", "share_of_atoms": 0.5, "formation_energy_eV_per_atom": -0.28, "structure_is_from": "our own calculations"}], "energy_above_that_mixture_meV_per_atom": 60}, "notes_on_the_results": {"notes": ["Another structure of this formula, one built by analogy with a form of Au₂CuAl, in space group Fm-3m, lies 11 meV per atom above the crystal.", "No lower state came from starting with parallel spins."]}, "run_times": {"relaxation_and_ground_state": ["The learned potential PET-MAD, first guess at the structure, which DFT may not use (4 atoms): 13 s on 4 vCPUs (Intel Xeon).", "r²SCAN single point, 4 runs (4 atoms): from 8 s (432 k-points, light settings) to 12 s (432 k-points, spin-polarised, light settings) on 4 vCPUs (Intel Xeon), summing to 42 s.", "r²SCAN relaxation (4 atoms, 600 k-points, 4 steps): 18 s on 4 vCPUs (Intel Xeon).", "r²SCAN relaxation (4 atoms, 3,200 k-points, 4 steps): 8 s on 16 vCPUs (AMD EPYC).", "r²SCAN single point with band energies (4 atoms, 800 k-points, bands at 278 k-points): 26 s on 4 vCPUs (Intel Xeon).", "r²SCAN single point with density of states (4 atoms, 2,025 k-points): 25 s on 4 vCPUs (Intel Xeon).", "r²SCAN+SOC single point with density of states (4 atoms, 2,025 k-points): 13 s on 16 vCPUs (AMD EPYC).", "Together these used 14 vCPU-minutes."]}}